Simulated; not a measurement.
{"formula": "LiYF4", "space_group": "I4_1/a", "property": "relaxed structure and ground state", "method": {"name": "r²SCAN+D4", "program": "dft", "in_general": "The crystal is relaxed with density functional theory in a plane-wave PAW code, using r²SCAN+D4, with spin. That is r²SCAN, a meta-GGA functional, with the D4 correction for dispersion forces. DFT starts from a learned potential's guess (PET-MAD or PET-OMat) where that lies near the starting structure, and from the starting structure too where the guess goes far. A few collinear magnetic orders are tried wherever a moment survives, and the relaxation keeps the starting symmetry unless such an order lowers it. All this is at 0 K, for perfectly ordered crystals, without zero-point energy, spin–orbit coupling or a Hubbard U. D4 adds an attraction between pairs of atoms, whose strength goes by their elements, their numbers of neighbours and their estimated charges, and a term for triples. For many elements the pairs' strength can change abruptly with the number of neighbours, which put steps of up to 40 meV per atom in the energies of their measured crystals as we scaled the cells. Such steps turned up with Be, Na, Mg, K, Ca, Cr, Mn, Fe, Co, Ni, Rb, Sr, Tc, Ru, Pd, In, Sn, Cs, Ba, Eu, Re, Os, Tl and Pb, though seldom with some of them. Smaller ones, of up to about 7 meV per atom, also turned up with some of the other elements, most often Mo and W."}, "values": {"volume_Å3_per_atom": 11.82, "density_g_per_cm3": 4.02, "formation_energy_eV_per_atom": -4.085, "band_gap_eV": 8.96, "least_direct_gap_eV": 9.0, "magnetic_order": "none"}, "structure": {"origin_choice": 2, "cell": {"a": 5.146, "c": 10.715}, "sites": [["Li", "4a", 0, 0.25, 0.125], ["Y", "4b", 0, 0.25, 0.625], ["F", "16f", 0.1636, 0.0299, 0.794]], "relaxed_in": "r²SCAN+D4", "starting_structure": "a measured one from the Crystallography Open Database", "before_relaxation": {"space_group": "I4_1/a", "origin_choice": 2, "cell": {"a": 5.164, "c": 10.741}, "sites": [["Li", "4a", 0, 0.25, 0.125], ["Y", "4b", 0, 0.25, 0.625], ["F", "16f", 0.1645, 0.0317, 0.7937]]}}, "measured": ["Measured at an unlisted temperature: a = 5.164 Å and c = 10.741 Å (Garcia and Ryan, Acta Crystallographica C, 1993; COD 2001129). The relaxed volume is 0.9% smaller. In the measured cell, the relaxed fractional coordinates put every atom within 0.02 Å of its measured place."], "notes_on_the_results": {"notes": ["Relaxed LiYF₄: space group I4_1/a, 12 atoms in the primitive cell, 11.82 Å³ per atom, 4.02 g/cm³", "Neighbours: Li has 4 F at 1.88 Å [LiF₄ tetrahedron, angles 102 to 125°]. Y has 8 F (4 at 2.24 and 4 at 2.30 Å) [YF₈ triangular dodecahedron]. F has 1 Li at 1.88 Å and 2 Y at 2.24 and 2.30 Å. The shortest Li–Y distance is 3.64 Å, Li–Li 3.71 Å and Y–Y 3.71 Å.", "Formation energy: −4.085 eV per atom, from bcc Li (space group Im-3m), hcp Y (space group P6_3/mmc, ferromagnetic in r²SCAN+D4, unlike the real metal; the moments lower it by about 40 meV per atom) and F₂ molecules.", "Magnetism: no moments survive from a start with parallel spins.", "Band gap (r²SCAN+D4): 8.96 eV, indirect, from the zone-boundary point k = (0, 0, 1) to Γ. The least direct gap is 9.00 eV, at Γ. Here k is in the reciprocal axes of the conventional cell."]}, "run_times": {"this_calculation": ["r²SCAN+D4 single point, 2 runs (12 atoms): 5 s (245 k-points) and 11 s (75 k-points, spin-polarised) on 4 vCPUs (AMD EPYC).", "r²SCAN+D4 relaxation (12 atoms, 75 k-points, 5 steps): 19 s on 4 vCPUs (AMD EPYC).", "r²SCAN+D4 single point with band energies, 2 runs (12 atoms, 75 k-points): 3 s (bands at 16 k-points) and 9 s (bands at 81 k-points) on 4 vCPUs (AMD EPYC).", "Together these used 3.1 vCPU-minutes."]}}